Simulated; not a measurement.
{"material": "amorphous SiO₂/largely crystalline HfO₂ with an oxide layer of 75% Ca and 25% In", "family": "dipole layers between amorphous silica and largely crystalline hafnia", "design": {"dopant": "In", "codopant": "Ca", "share": 75}, "added_cations_1e14_per_cm2": {"Ca": 5.44, "In": 1.81}, "method": "Learned potentials made this structure. NEP89 quenched the two films, and PET-MAD relaxed them, and then, with every mass set to 25 u, melted the middle of the stack at 5000 K, held it at 3200 K for 4.5 ps, cooled it to 1400 K in 9 ps and then to 100 K, and relaxed it. r²SCAN at 500 eV (PAW, Γ point, dipole correction) then relaxed it for up to 12 steps, towards 0.12 eV/Å. Atoms tagged 0 stayed where the potentials put them, and those tagged 2 moved as one body. The undoped stacks' and crystalline oxides' values were calculated beforehand in the DFT code, with the same PAW files. A threshold shift is the vacuum step of a blank, which is the same stack with a layer of HfO₂, less this stack's.", "check_against_measurements": "This method missed its check: for six elements, differences between mean shifts were 0.32 V off, where 0.25 was allowed and predicting no change gives 0.44. That supports a large change's direction, and not its size. The other quantities are unchecked. No measured shift was compared for Ca. No measured shift was compared for In.", "limits": "There is no silicon channel, gate metal or fixed charge, and the layer was put at the interface by hand. The potentials have no explicit long-range electrostatics. PET-MAD's energies favour large dipoles more than r²SCAN's do, so it probably exaggerates differences between layers. The slab's free faces can set its gap. The melt's height is fixed by an assumed volume for each oxide, which the added thickness mostly repeats.", "note": "This is one small glass. Its step scatters from glass to glass by 0.6 to 1.2 V, depending on the layer, so only the mean of many is a prediction. A state's shares are as the DFT code divides it among the atoms, and another division would give other shares.", "zero_of_the_shifts": "The blank only adds HfO₂ to HfO₂, which should shift nothing, yet its vacuum step lies 0.26 ± 0.05 V from that of the stack with no layer, for an unknown cause. So the zero of these shifts is unsure by about that much, and those from the blank were mostly more negative than the measured ones.", "threshold_shift_of_all_cells_V": {"mean": -0.703, "standard_error": 0.071, "cells": 127, "mean_from_the_stack_with_no_layer": -0.442}, "r2SCAN": {"vacuum_step_hafnia_less_silica_eV": -1.664, "slab_gap_eV": 2.256, "highest_filled_state_shares": {"Si": 0.03, "O": 0.95, "Hf": 0.0, "Ca": 0.02, "In": 0.0}, "lowest_empty_state_shares": {"Si": 0.02, "O": 0.51, "Hf": 0.07, "Ca": 0.02, "In": 0.39}, "threshold_shift_V": 0.259, "largest_force_left_eV_per_angstrom": 0.13, "dopants": {"Ca": {"effective_coordination_number": 4.63, "oxygen_bond_angstrom": 2.365, "share_of_its_oxygens_on_Si": 0.62, "share_of_its_oxygens_on_Hf": 0.46}, "In": {"effective_coordination_number": 5.0, "oxygen_bond_angstrom": 2.181, "share_of_its_oxygens_on_Si": 0.5, "share_of_its_oxygens_on_Hf": 0.75}}, "Si_O_Si_bridges": 39, "oxygens_on_one_Si": 18, "O_O_bonds": 0}, "structure_from_the_learned_potentials": {"cell_angstrom": [10.5, 10.5, 29.0], "elements": "Si O Si O O Si Si O Si O O O O Si O Si O O O O Si O Si O O Si Si Si O O O O Si O O Si O O O Si O O O Si O Si O O O O O O O Si Si O O O O O O O Si Si Si O Si O O Si O O O Hf O O O Hf Hf O Hf O O O O O O O O O O Hf O O O Hf O O O Hf O O O O O Hf O O O Hf O Hf O Hf Hf O Hf O O O O O Hf Hf O Hf Hf O O O Hf O Hf Hf O O Hf O O O Hf O Hf Hf Ca O O O O Ca O Ca O O Ca Ca In In Ca O O", "tags": "00001100011011111111101000011110101011010100110101001100111000000000110012211121221212212221111111212211222122122122121112221111221221122122211111111111111111111", "positions_angstrom": [[4.75, 7.036, 8.828], [2.42, 5.132, 6.082], [0.911, 1.338, 6.347], [9.968, 1.146, 5.578], [6.88, 10.427, 14.182], [7.359, 5.622, 9.599], [4.015, 5.354, 6.459], [6.361, 6.863, 9.038], [9.177, 10.267, 6.011], [10.197, 8.139, 9.921], [5.681, 1.057, 11.96], [8.077, 5.046, 8.18], [3.508, 4.269, 13.105], [4.272, 0.861, 11.173], [8.233, 6.55, 10.599], [1.214, 8.952, 13.04], [2.446, 4.224, 10.714], [1.962, 5.345, 15.026], [4.472, 1.015, 9.586], [2.183, 8.782, 9.517], [1.31, 4.587, 9.593], [4.184, 5.686, 8.068], [3.096, 8.514, 10.818], [8.884, 2.545, 8.292], [4.571, 6.675, 5.671], [6.017, 2.934, 6.434], [1.333, 4.062, 6.675], [5.903, 1.095, 13.553], [2.166, 8.002, 12.057], [9.614, 3.705, 14.452], [3.785, 9.842, 11.414], [9.097, 10.41, 7.651], [10.419, 2.552, 13.658], [2.568, 8.235, 5.69], [3.216, 1.924, 11.786], [8.727, 3.839, 7.319], [0.737, 10.267, 12.173], [7.144, 0.994, 9.763], [7.56, 3.459, 6.23], [5.021, 6.756, 16.035], [10.188, 4.301, 6.682], [8.646, 9.741, 11.91], [1.618, 2.688, 5.841], [0.97, 7.788, 9.043], [1.404, 6.241, 9.362], [9.792, 0.318, 11.684], [4.386, 8.223, 7.767], [9.489, 1.747, 12.524], [6.209, 0.022, 7.686], [9.828, 0.833, 10.114], [0.701, 8.116, 7.508], [10.209, 9.089, 5.49], [10.373, 4.321, 10.234], [2.606, 3.403, 12.082], [6.171, 10.5, 6.056], [0.667, 1.459, 7.946], [8.98, 6.597, 15.756], [6.713, 4.385, 10.329], [4.184, 7.414, 10.308], [5.818, 1.536, 5.595], [7.659, 10.104, 5.48], [1.819, 3.884, 8.197], [4.148, 8.184, 6.145], [5.887, 1.155, 8.796], [1.2, 8.951, 6.204], [4.926, 4.071, 6.042], [9.696, 1.158, 8.536], [5.078, 9.391, 5.555], [1.186, 3.142, 12.846], [3.266, 4.526, 14.709], [1.77, 10.483, 6.216], [5.759, 2.565, 8.005], [6.588, 7.643, 19.833], [4.235, 2.38, 23.095], [0.235, 9.384, 21.507], [3.992, 5.813, 19.109], [0.999, 6.183, 17.769], [2.709, 7.164, 18.414], [6.901, 7.63, 21.992], [4.535, 0.59, 14.321], [4.238, 5.879, 23.094], [3.092, 0.631, 23.517], [1.281, 7.57, 19.943], [5.534, 7.629, 23.465], [1.909, 9.444, 14.423], [0.237, 5.882, 21.507], [5.485, 9.383, 21.509], [0.015, 7.922, 13.436], [0.282, 4.13, 23.462], [8.011, 2.38, 21.704], [8.013, 5.881, 21.702], [5.614, 3.028, 15.919], [5.127, 3.32, 17.909], [1.517, 0.551, 19.85], [6.135, 6.472, 17.251], [5.925, 5.819, 19.215], [6.544, 4.049, 19.895], [3.82, 10.352, 16.552], [8.341, 4.131, 23.515], [10.257, 6.046, 19.306], [5.482, 2.382, 21.508], [3.093, 7.631, 23.516], [7.304, 3.989, 16.333], [10.459, 4.118, 19.571], [0.232, 2.379, 21.504], [9.487, 2.379, 23.091], [3.091, 4.131, 23.52], [1.524, 1.255, 17.212], [5.533, 4.13, 23.464], [9.489, 9.38, 23.095], [3.853, 8.802, 18.97], [9.486, 5.879, 23.092], [0.285, 0.632, 23.464], [9.093, 4.551, 16.235], [1.65, 4.131, 21.991], [2.763, 9.382, 21.705], [2.825, 10.487, 18.25], [5.485, 5.88, 21.507], [6.902, 0.569, 19.899], [9.069, 9.313, 16.188], [9.689, 0.638, 18.706], [8.343, 0.632, 23.519], [4.237, 9.381, 23.094], [6.9, 0.631, 21.993], [6.579, 9.169, 17.565], [0.089, 9.445, 19.403], [8.109, 7.668, 17.256], [4.379, 0.84, 19.272], [2.76, 2.382, 21.706], [2.764, 5.88, 21.705], [4.386, 2.789, 19.593], [5.533, 0.632, 23.466], [1.65, 0.63, 21.99], [5.695, 10.011, 15.857], [2.479, 3.118, 19.241], [8.012, 9.381, 21.711], [1.652, 7.631, 21.991], [6.355, 1.289, 16.612], [8.343, 7.628, 23.518], [0.284, 7.632, 23.463], [6.899, 4.131, 21.991], [1.385, 9.057, 17.889], [5.751, 9.546, 19.39], [0.624, 2.37, 18.941], [1.044, 7.282, 15.544], [3.508, 3.014, 15.386], [9.733, 2.826, 17.302], [4.714, 5.27, 15.297], [0.464, 1.414, 14.724], [8.07, 8.779, 9.886], [8.591, 5.727, 18.16], [7.582, 2.249, 18.492], [6.273, 2.569, 14.049], [5.777, 7.956, 15.22], [8.083, 2.803, 10.714], [10.232, 6.392, 11.401], [10.01, 0.68, 16.524], [2.575, 0.914, 15.102], [8.41, 8.708, 13.953], [3.563, 7.243, 16.579], [9.28, 8.04, 18.883]]}, "structure_after_r2SCAN": {"cell_angstrom": [10.5, 10.5, 29.0], "elements": "Si O Si O O Si Si O Si O O O O Si O Si O O O O Si O Si O O Si Si Si O O O O Si O O Si O O O Si O O O Si O Si O O O O O O O Si Si O O O O O O O Si Si Si O Si O O Si O O O Hf O O O Hf Hf O Hf O O O O O O O O O O Hf O O O Hf O O O Hf O O O O O Hf O O O Hf O Hf O Hf Hf O Hf O O O O O Hf Hf O Hf Hf O O O Hf O Hf Hf O O Hf O O O Hf O Hf Hf Ca O O O O Ca O Ca O O Ca Ca In In Ca O O", "tags": "00001100011011111111101000011110101011010100110101001100111000000000110012211121221212212221111111212211222122122122121112221111221221122122211111111111111111111", "positions_angstrom": [[4.75, 7.036, 8.828], [2.42, 5.132, 6.082], [0.911, 1.338, 6.347], [9.968, 1.146, 5.578], [6.701, 9.976, 13.961], [7.358, 5.618, 9.6], [4.015, 5.354, 6.459], [6.361, 6.863, 9.038], [9.177, 10.267, 6.011], [10.196, 8.146, 9.91], [5.577, 0.911, 11.888], [8.077, 5.046, 8.18], [3.524, 4.007, 13.062], [4.188, 0.743, 11.088], [8.221, 6.561, 10.6], [1.131, 8.806, 12.994], [2.368, 4.184, 10.739], [1.968, 5.142, 14.918], [4.45, 0.894, 9.515], [2.196, 8.752, 9.506], [1.28, 4.562, 9.583], [4.184, 5.686, 8.068], [3.062, 8.417, 10.818], [8.884, 2.545, 8.292], [4.571, 6.675, 5.671], [6.017, 2.934, 6.434], [1.333, 4.062, 6.675], [5.93, 0.819, 13.438], [2.097, 7.866, 12.014], [9.572, 3.497, 14.417], [3.72, 9.74, 11.433], [9.097, 10.41, 7.651], [10.356, 2.355, 13.611], [2.568, 8.235, 5.69], [3.097, 1.787, 11.639], [8.727, 3.839, 7.319], [0.659, 10.119, 12.138], [7.134, 1.027, 9.774], [7.56, 3.459, 6.23], [5.054, 6.417, 15.954], [10.188, 4.301, 6.682], [8.574, 9.611, 11.833], [1.618, 2.688, 5.841], [0.97, 7.788, 9.043], [1.367, 6.223, 9.376], [9.723, 0.188, 11.636], [4.386, 8.223, 7.767], [9.417, 1.612, 12.461], [6.209, 0.022, 7.686], [9.816, 0.764, 10.093], [0.701, 8.116, 7.508], [10.209, 9.089, 5.49], [10.327, 4.278, 10.186], [2.536, 3.253, 12.034], [6.171, 10.5, 6.056], [0.667, 1.459, 7.946], [8.88, 6.225, 15.67], [6.728, 4.387, 10.346], [4.168, 7.343, 10.313], [5.818, 1.536, 5.595], [7.659, 10.104, 5.48], [1.819, 3.884, 8.197], [4.148, 8.184, 6.145], [5.887, 1.155, 8.796], [1.2, 8.951, 6.204], [4.926, 4.071, 6.042], [9.696, 1.158, 8.536], [5.078, 9.391, 5.555], [1.143, 2.953, 12.831], [3.253, 4.284, 14.655], [1.77, 10.483, 6.216], [5.759, 2.565, 8.005], [6.411, 7.306, 19.759], [3.972, 2.05, 22.98], [-0.029, 9.053, 21.392], [3.803, 5.439, 18.912], [0.923, 5.926, 17.569], [2.62, 6.903, 18.216], [6.638, 7.299, 21.878], [4.58, 0.597, 14.388], [3.974, 5.548, 22.979], [2.828, 0.3, 23.402], [1.146, 7.23, 19.804], [5.27, 7.298, 23.35], [1.836, 9.274, 14.376], [-0.026, 5.552, 21.392], [5.222, 9.052, 21.394], [-0.07, 7.757, 13.347], [0.019, 3.799, 23.347], [7.748, 2.049, 21.589], [7.75, 5.55, 21.587], [5.584, 2.544, 15.723], [5.19, 2.567, 17.729], [1.294, 0.191, 19.744], [6.098, 6.094, 17.218], [5.706, 5.509, 19.178], [6.265, 3.704, 19.765], [3.806, 10.126, 16.508], [8.078, 3.8, 23.4], [10.299, 5.643, 19.169], [5.219, 2.051, 21.393], [2.83, 7.3, 23.401], [7.191, 3.576, 16.289], [11.147, 3.856, 19.635], [-0.032, 2.048, 21.389], [9.223, 2.048, 22.977], [2.827, 3.8, 23.405], [1.334, 0.83, 17.007], [5.269, 3.799, 23.35], [9.226, 9.049, 22.98], [3.707, 8.5, 18.855], [9.223, 5.548, 22.977], [0.022, 0.301, 23.349], [8.962, 4.218, 16.213], [1.386, 3.8, 21.876], [2.5, 9.051, 21.59], [2.73, 10.272, 18.18], [5.222, 5.549, 21.392], [6.759, 0.246, 19.783], [8.91, 8.882, 15.982], [9.562, 0.257, 18.45], [8.08, 0.302, 23.404], [3.974, 9.05, 22.979], [6.636, 0.3, 21.879], [6.469, 8.813, 17.474], [-0.039, 9.081, 19.251], [8.002, 7.321, 17.126], [4.292, 0.363, 19.334], [2.497, 2.051, 21.591], [2.501, 5.549, 21.59], [4.374, 2.324, 19.419], [5.27, 0.301, 23.351], [1.386, 0.299, 21.875], [5.647, 9.666, 15.754], [2.567, 2.213, 18.686], [7.748, 9.05, 21.596], [1.388, 7.3, 21.876], [6.529, 0.833, 16.387], [8.079, 7.297, 23.404], [0.021, 7.301, 23.348], [6.636, 3.8, 21.876], [1.308, 8.759, 17.766], [5.617, 9.197, 19.286], [0.58, 2.016, 18.77], [0.827, 6.944, 15.401], [3.43, 2.777, 15.349], [9.715, 2.676, 17.384], [4.72, 4.96, 15.221], [0.344, 1.169, 14.634], [8.059, 8.756, 9.771], [8.634, 5.272, 18.113], [7.507, 1.813, 18.286], [6.514, 2.222, 13.939], [5.898, 7.57, 15.151], [8.13, 2.817, 10.691], [10.237, 6.356, 11.324], [9.939, 0.161, 16.32], [2.502, 0.723, 15.069], [8.205, 8.297, 13.727], [3.626, 6.994, 16.472], [9.172, 7.668, 18.728]]}, "run_times": ["melt and quench of 2 cells with the learned potential PET-MAD, 64 runs (161 atoms): 2,178 to 7,550 s each on 4 vCPUs (AMD EPYC, Intel Xeon).", "r²SCAN relaxation, 127 runs (161 atoms): 115 to 838 s each on 16 vCPUs (AMD EPYC, Intel Xeon).", "HSE06 single point, 4 runs (161 atoms): 594 to 730 s each on 16 vCPUs (AMD EPYC)."]}